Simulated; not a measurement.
{"formula": "YIr2Si4", "space_group": "Pnma", "property": "Mössbauer parameters", "of": {"nucleus": "193Ir"}, "method": {"name": "r²SCAN", "program": "dft", "known_error": "These runs use's own PAW data, which differ from the ground state's."}, "notes": ["Spin–orbit coupling is left out, which can move the gradients at and beside Ir. In our tests it moved some heavy elements' by next to nothing, and Bi's in Bi₂Se₃ by over half."], "caution": "Some of these results are doubtful; see the notes after them.", "values": {"sites": {"Ir1": {"isomer_shift_mm_per_s": 0.66, "quadrupole_splitting_mm_per_s": 1.08, "Vzz_1e21_V_per_m2": 6.84, "asymmetry": 0.4, "Vzz_axis": "towards a neighbouring Si"}, "Ir2": {"isomer_shift_mm_per_s": 0.79, "quadrupole_splitting_mm_per_s": -1.13, "Vzz_1e21_V_per_m2": -7.22, "asymmetry": 0.32, "Vzz_axis": "along b"}}, "mean_isomer_shift_mm_per_s": 0.73}, "structure": {"cell": {"a": 16.529, "b": 4.105, "c": 6.462}, "sites": [["Y", "4c", 0.141, 0.25, 0.0032], ["Ir", "4c", 0.2125, 0.25, 0.4799], ["Ir", "4c", 0.4669, 0.25, 0.2481], ["Si", "4c", 0.0649, 0.25, 0.5367], ["Si", "4c", 0.3052, 0.25, 0.7766], ["Si", "4c", 0.319, 0.25, 0.1851], ["Si", "4c", 0.4675, 0.25, 0.6339]], "relaxed_in": "r²SCAN", "starting_structure": "a calculated one from the Alexandria database"}, "ground_state": {"method": "r²SCAN", "program": "dft", "energy_above_hull_meV_per_atom": 74, "magnetic_order": "none"}, "notes_on_the_results": {"notes": ["The parameters are for atoms at rest. Velocities are for the γ ray of 73 keV. The splitting has the sign of eQVzz, for the ground level's tabulated quadrupole moment Q of +751 mb (Stone, IAEA, INDC(NDS)-0833, 2021). A site's number counts its element's sites in the structure's order.", "At Ir1, a coarser mesh of k-points changes the quadrupole splitting by 0.18 mm/s.", "At Ir2, a coarser mesh of k-points changes the quadrupole splitting by 0.07 mm/s.", "By Löwdin's projections in the DFT code, Ir1's d orbitals hold 8.08 electrons, and dxy + dx²−y² − (dxz + dyz)/2 − dz² is −0.02, with z along the axis of Vzz; Ir2's d orbitals hold 8.08 electrons, and dxy + dx²−y² − (dxz + dyz)/2 − dz² is +0.01, with z along the axis of Vzz. These counts move charge from anions to cations, so they compare only between sites with like neighbours, and to about 0.03 electron. A positive imbalance makes Vzz more positive, but uneven p orbitals, which aren't counted, often outweigh it.", "The isomer shift is against Ir metal, from the density at the nucleus by a straight line that is fitted to the measured shifts of 7 sites. So few sites make the known error itself unsure, and five of them are complex ions, which we calculated in salts of our own choice."]}, "run_times": {"this_property": ["r²SCAN single point with electric field gradients (28 atoms, 224 k-points): 77 s on 4 vCPUs (Intel Xeon).", "r²SCAN single point with electric field gradients on a coarser k-mesh as a check (28 atoms, 120 k-points): 2.4 min on 4 vCPUs (Intel Xeon).", "r²SCAN single point (28 atoms, 192 k-points): 41 s on 16 vCPUs (Intel Xeon).", "Together these used 26 vCPU-minutes."]}}